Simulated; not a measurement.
{"formula": "Ba2Eu3Cu2Mn2O12", "space_group": "I4/mmm", "property": "relaxed structure and formation energy", "method": {"name": "r²SCAN+U (U = 1.7 eV on Mn)", "program": "dft", "known_error": "On oxides and halides with a U in our tests, it missed measured formation enthalpies by 0.03 eV per atom and volumes by 1% on average. Its competing phases and elements may have used any of our builds. Put on one zero, their energies agreed within 0.13 meV per atom in nine of ten, but about one magnetic run in fifty ended in another state."}, "notes": ["A learned potential took the relaxation's first steps, and DFT finished it. No distortion of lower symmetry was looked for, except any that an order of spins or orbitals brings, so the crystal may be unstable against one.", "The hull is built from a list of measured and predicted phases of these elements, in the same method. Most of those were relaxed by a learned potential and then loosely by DFT, which in a few left the potential's cell as it was.", "The energies of the metals with a U, and of O₂, F₂ and Cl₂, each have a shift that is fitted to measured formation enthalpies.", "The states at the Fermi level are averaged over about 0.1 eV.", "A label such as Eu1 counts that element's sites, in the structure's order.", "Our list of phases has no other structure of this formula, so none was compared.", "r²SCAN puts Eu's filled 4f levels too high, which narrows the gap of a compound of divalent Eu or closes it, and its volume can be 5% too small. It also binds trivalent Eu too weakly, by about 0.6 eV for each Eu atom beyond its usual error, in our test against measurement. r²SCAN binds monovalent Cu in oxides too weakly against divalent Cu and the metal, by about 0.1 eV for each Cu atom in our test against measurement. So it makes Cu₂O unstable against CuO and Cu, though the real one is stable.", "r²SCAN+U can choose the wrong magnetic order, or give one to a crystal that really has none."], "caution": "Some of these results are doubtful; see the notes after them.", "structure": {"cell": {"a": 3.857, "c": 35.624}, "sites": [["Ba", "4e", 0, 0, 0.1041], ["Eu", "2a", 0, 0, 0], ["Eu", "4e", 0, 0, 0.2123], ["Cu", "4e", 0, 0, 0.453], ["Mn", "4e", 0, 0, 0.3347], ["O", "4e", 0, 0, 0.2773], ["O", "4e", 0, 0, 0.386], ["O", "8g", 0, 0.5, 0.0419], ["O", "8g", 0, 0.5, 0.1698]], "relaxed_in": "r²SCAN+U (U = 1.7 eV on Mn)", "before_relaxation": {"source": "a measured one from the Crystallography Open Database", "space_group": "I4/mmm", "cell": {"a": 3.883, "c": 35.266}, "sites": [["Ba", "4e", 0, 0, 0.1049], ["Eu", "2a", 0, 0, 0], ["Eu", "4e", 0, 0, 0.2127], ["Cu", "4e", 0, 0, 0.453], ["Mn", "4e", 0, 0, 0.3336], ["O", "4e", 0, 0, 0.28], ["O", "4e", 0, 0, 0.3856], ["O", "8g", 0, 0.5, 0.0409], ["O", "8g", 0, 0.5, 0.1732]]}}, "values": {"formation_energy_eV_per_atom": -2.487, "energy_above_hull_meV_per_atom": 3, "band_gap_eV": 0.0, "states_at_fermi_level_per_eV_per_atom": 0.49, "unenhanced_sommerfeld_coefficient_mJ_per_K2_per_mol_of_atoms": 1.15, "density_g_per_cm3": 7.27, "volume_Å3_per_atom": 12.62, "magnetic_order": "ferrimagnetic", "kind_of_order_is_decided_in_this_method": false, "net_moment_μB_per_formula_unit": 0.41, "dimensions_of_bonding": 3, "is_polar": false, "nearest_neighbours_Å": {"Mn–O": 1.83, "Cu–O": 1.94, "Eu–O": 2.32, "Ba–O": 2.75}, "neighbours": {"Ba": "12 O (4 at 2.75, 4 at 2.94 and 4 at 3.03 Å) [BaO₁₂ cuboctahedron]", "Eu1": "8 O at 2.44 Å [EuO₈ cube]", "Eu2": "9 O (1 at 2.32, 4 at 2.45 and 4 at 2.75 Å)", "Cu": "5 O (4 at 1.94 and 1 at 2.39 Å) [CuO₅ square pyramid]", "Mn": "6 O (1 at 1.83, 4 at 1.94 and 1 at 2.05 Å) [MnO₆ octahedron, uneven bonds, angles 85 to 95°]", "O1": "1 Mn at 2.05 Å and 5 Eu (1 at 2.32 and 4 at 2.75 Å)", "O2": "1 Mn at 1.83 Å, 1 Cu at 2.39 Å (Mn–O–Cu 180°) and 4 Ba at 2.75 Å", "O3": "2 Cu at 1.94 Å (169° apart), 2 Eu at 2.44 Å and 2 Ba at 2.94 Å", "O4": "2 Mn at 1.94 Å (170° apart), 2 Eu at 2.45 Å and 2 Ba at 3.03 Å"}, "shortest_distances_of_other_pairs_Å": {"Eu–Mn": 3.2, "Eu–Cu": 3.2, "Cu–Cu": 3.35, "Ba–Cu": 3.4, "Ba–Mn": 3.49, "Ba–Eu": 3.71, "Eu–Eu": 3.83, "Ba–Ba": 3.86, "Mn–Mn": 3.86}, "lowest_mixture_of_other_formulas": [{"formula": "BaMnO3", "space_group": "P6_3mc", "share_of_atoms": 0.476, "formation_energy_eV_per_atom": -2.539, "structure_is_from": "the Materials Project"}, {"formula": "Eu2CuO4", "space_group": "I4/mmm", "share_of_atoms": 0.333, "formation_energy_eV_per_atom": -2.56, "structure_is_from": "the Materials Project"}, {"formula": "EuCuO2", "space_group": "R-3m", "share_of_atoms": 0.191, "formation_energy_eV_per_atom": -2.245, "structure_is_from": "the Materials Project"}], "energy_above_that_mixture_meV_per_atom": 3}, "measured": ["Measured at an unlisted temperature: a = 3.883 Å and c = 35.266 Å (Hervieu et al., Journal of Solid State Chemistry, 1995; COD 1001645). The relaxed volume is 0.3% smaller. In the measured cell, the relaxed fractional coordinates put every atom within 0.12 Å of its measured place.", "Measured: volume 12.66 Å³/atom (diffraction)."], "notes_on_the_results": {"notes": ["Through its 12 O, Ba shares faces with 4 Ba, 2 Eu, 4 Cu and 4 Mn, and corners with 4 Ba and 8 Eu. Through its 8 O, Eu1 shares faces with 2 Ba, edges with 4 Eu and 8 Cu, and corners with 8 Ba. Through its 9 O, Eu2 shares faces with 1 Ba, 4 Eu and 4 Mn, edges with 4 Eu, and corners with 4 Ba, 4 Eu and 1 Mn. Through its 5 O, Cu shares faces with 4 Ba, edges with 4 Eu, and corners with 4 Cu (Cu–O–Cu 169°) and 1 Mn. Through its 6 O, Mn shares faces with 4 Ba and 4 Eu, and corners with 1 Eu, 1 Cu and 4 Mn (Mn–O–Mn 170°).", "The formation energy is relative to bcc Ba, distorted bcc Eu (antiferromagnetic in r²SCAN), fcc Cu, Mn's fitted energy and O₂'s fitted energy.", "The relaxed crystal is itself among the listed phases, one from the Materials Project, and the Materials Project or the COD lists a sample in its space group.", "Its Eu has a moment of about 6 μB, which marks it as trivalent, or nearly so. The real trivalent ion has no moment in its ground state, since its orbital moment, which is left out here, cancels its spin. r²SCAN+U also puts its one empty majority-spin 4f level at or just above the Fermi level, which closes any real gap or makes it far too narrow.", "The magnetic order is undecided, since the lowest states are too close to rank with confidence.", "Occupations of the d shells' natural orbitals, out of 1 for each spin, with U = 1.7 eV on Mn: Mn, majority 1.00, 0.99 × 2, 0.60, 0.54 and minority 0.30, 0.24, 0.13 × 2, 0.11.", "The electrons with a U may settle in several states, and this is the lowest that a search found in this cell.", "The crystal comes out as a metal with its U, which suits insulators: a U favours moments, and an order of charges or orbitals that would open a gap can be missed."]}, "run_times": {"relaxation_and_ground_state": ["r²SCAN+U single point, 56 runs (21 atoms, spin-polarised): from 14 s (25 k-points, light settings) to 59 s (81 k-points, light settings) on 4 vCPUs (AMD EPYC), summing to 37 min.", "r²SCAN+U single point, 31 runs (spin-polarised): from 18 s (21 atoms, 200 k-points, light settings) to 2.6 min (42 atoms, 200 k-points) on 16 vCPUs (AMD EPYC), summing to 25 min.", "r²SCAN+U search for the lowest filling of the orbitals, 2 runs (21 atoms, 25 k-points, spin-polarised, light settings): 1.9 to 3.3 min each on 4 vCPUs (AMD EPYC).", "r²SCAN+U relaxation, 2 runs (spin-polarised, 6 steps): 34 s (21 atoms, 200 k-points) and 2.1 min (42 atoms, 96 k-points) on 16 vCPUs (AMD EPYC).", "r²SCAN+U single point with band energies (21 atoms, 400 k-points, bands at 103 k-points, spin-polarised): 53 s on 16 vCPUs (AMD EPYC).", "Together these used 11 vCPU-hours."]}}